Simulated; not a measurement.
{"title": "On fluorinated monoclinic ZrO₂(-111), with 18.0 F per nm², B(CH₃)₃ hands one CH₃ to one Zr atom, and leaves with one of the surface's halogen atoms", "sort": "barrier of a ligand exchange", "process": "A model of a step in thermal atomic layer etching. Materials and reagents are varied systematically, so this pair needn't be a known or workable etch.", "equation": "F* + B(CH₃)₃ → CH₃* + BF(CH₃)₂", "notation": "A star marks what is bound to the surface. Each gas is the one written molecule, though some would condense or form dimers, as those of Al and Ga do strongly.", "surface": "fluorinated monoclinic ZrO₂(-111), with 18.0 F per nm². The reacting atom is one of the top Zr atoms, chosen for its bonds to F. It starts with 5 F and 3 O as neighbours, of which 1 F is terminal. Only paths that hand the ligand to that atom were searched.", "series": [{"series": "On fluorides and fluorinated surfaces, B(CH₃)₃ hands one CH₃ to a metal atom, and leaves with one of the surface's halogen atoms", "what_changes": "the surface", "here": "fluorinated monoclinic ZrO₂(-111), with 18.0 F per nm²"}, {"series": "On fluorinated monoclinic ZrO₂(-111), with 18.0 F per nm², a reagent hands one CH₃ to one Zr atom, and leaves with one of the surface's halogen atoms", "what_changes": "the reagent", "here": "B(CH₃)₃"}, {"series": "On fluorinated monoclinic ZrO₂(-111), with 18.0 F per nm², M(CH₃)₃ hands one CH₃ to one Zr atom, and leaves with one of the surface's halogen atoms", "what_changes": "the central atom M", "here": "B"}, {"series": "On fluorinated monoclinic ZrO₂(-111), with 18.0 F per nm², BL₃ hands one L to one Zr atom, and leaves with one of the surface's halogen atoms", "what_changes": "the ligand L", "here": "CH₃"}], "method": {"slab": "The slab was cut from the bulk crystal, with 3 trilayers, of which the lowest is held. Some of the top layer's O were each exchanged for two F, at places that were sought with the learned potential PET-MAD and ranked in r²SCAN+rVV10. That layer is an oxyfluoride, with about a quarter of the F below the surface. Its back has the same ending, which is held too. For this record DFT relaxed all but the 48 held atoms of the slab's 132 (Zr₃₆O₄₈F₄₈), in a periodic cell of 11.97 by 12.18 Å at 114° (1.33 nm²) that is 27.5 Å high.", "dft": "Plane-wave PAW DFT, with a cutoff of 570 eV (around which the plane waves fade out), the Γ point alone, Gaussian smearing of 0.02 eV and a dipole correction. Each gas is one molecule in a box, at the same cutoff. Structures were converged on r²SCAN+rVV10's own forces, to 0.03 eV/Å unless a doubt says otherwise, by our optimiser, in which a learned potential only chooses the next point. Each energy is then a single point with a search for lower electronic states, magnetic ones included. The values in HSE06-D3(BJ), rev-vdW-DF2, RPBE and ωB97M-V are such single points on r²SCAN+rVV10's structures, and not those methods' own minima or saddles. RPBE has no dispersion term, so can put a state that dispersion binds, as it does a large adsorbed molecule, far too high.", "search": "Paths were searched with the potential PET-MAD (PET-MAD-S 1.6, learned from r²SCAN without spin), with D3(BJ) added. From 45 choices of reacting atoms it relaxed 208 poses with the bonds half made, tried to climb from 32 of them to saddles, and drove the bonds from 20 other starts, and found 42 paths, repeats included. The choices were of these sorts: B goes to a terminal F of the same Zr atom; B goes to a terminal F that isn't bonded to that Zr atom; B goes to a bridging F of the same Zr atom; B goes to a bridging F that isn't bonded to that Zr atom. 3 of the lowest paths were then tried in DFT. The record gives one that runs downhill from the gas if there is one, and otherwise the lowest, preferring those without side reactions. Each saddle has a negative curvature in DFT, and was followed down on both sides. A lower path, or another reaction altogether, may exist. Any barrier between the gas and the path's start wasn't searched for in DFT. Where a path's products lie above its saddle, it was ranked mostly by their energy in the potential. The potential also searched for deeper bound states, from about 30 starts in which the ligand had already passed. In r²SCAN+rVV10, none had a rise to the products over 0.1 eV above the path's largest.", "zero_point_terms": "They are harmonic, from the vibrations of 15 atoms at and around the reacting bonds, with all the others held.", "warnings": "The optimiser's points go through the program's interface for dynamics, which can warn of a trajectory's energy whenever the search jumps to an unrelated structure. A real change of electronic state at a given structure shows against its single point, and is then listed as a doubt."}, "known_errors": ["This sort missed our check against the temperatures at which chlorosilanes begin to exchange Cl for F on fluoride powders, which tests only an order. Over 14 cases, the path's highest point over the free reagent in r²SCAN+rVV10 put 16 of 22 like pairs (73%) in the measured order, where the mark was 75% and chance gives 50%. No other reagent or sort of surface was tested. Si(CH₃)₄, which doesn't react, lay above SiCl₄ on 5 of the 5 fluorides that have both values, where the mark was 5 of 6. No single step's measured barrier was found.", "A search with twice the effort and another seed led DFT to a highest saddle or a product over 0.1 eV lower in 8 of 28 repeated cases (by up to 1.19 eV), and to another sort of outcome in 3. On bare oxides alone, it found a lower one in 4 of 7. A finer k-mesh changed 14 cases' energies by 0.003 eV on average (0.4% of their mean size), and by at most 0.01.", "Molecules and crystals passed our check of the changes between like cases, against measured or tabulated enthalpies, which include the vibrations that these energies lack. r²SCAN+rVV10's mean errors, with their shares of the enthalpies' mean size, were 0.17 eV (5%) for 19 sublimations of halides, 0.10 eV (9%) for 13 gaseous dimers and adducts, 0.31 eV (33%) for 9 gas reactions that each exchange two to four F for Cl (half of it from InF₃ alone) and 0.33 eV (35%) for 4 reactions that form gaseous acetylacetonates. In the first two groups its values mostly lie above the enthalpies. On r²SCAN+rVV10's structures the four shares were 4, 8, 50 and 52% in HSE06-D3(BJ); 11, 10, 39 and 46% in rev-vdW-DF2; 43, 42, 41 and 53% in RPBE; 4, 5, 35 and 24% in ωB97M-V.", "Energies are electronic ones, extrapolated to no smearing, with no zero-point, thermal or entropy terms and no spin–orbit coupling. They hold for this slab and coverage, and the slab's size wasn't varied for this case."], "reacting_bonds": {"site_and_mechanism": "B goes to a terminal F of the same Zr atom", "bonds_to_form": ["C142–Zr112", "B133–F131"], "bonds_to_break": ["B133–C142"], "bonds_free_to_break_or_stay": ["F131–Zr112"]}, "outcome": "One saddle was found on the path.", "values": [{"quantity": "barrier", "definition": "The energy of the saddle less that of the adsorbed complex. The path itself starts 0.04 eV above the latter, and no barrier between those two was calculated.", "eV": {"r²SCAN+rVV10": 1.25, "HSE06-D3(BJ)": 1.29, "rev-vdW-DF2": 1.28, "RPBE": 1.7, "ωB97M-V": 1.28}, "agreement": "The slab's 4 methods with dispersion span 0.04 eV, or 3% of r²SCAN+rVV10's value.", "zero_point_term_to_add_eV": {"r²SCAN+rVV10": 0.04}}, {"quantity": "saddle's energy from the gas", "definition": "The energy of the saddle less that of the reactants apart. It's negative where the saddle lies below the gas's level.", "eV": {"r²SCAN+rVV10": 0.85, "HSE06-D3(BJ)": 0.83, "rev-vdW-DF2": 0.97, "RPBE": 1.98, "ωB97M-V": 0.85}, "agreement": "The slab's 4 methods with dispersion agree on the sign, and span 0.14 eV, or 16% of r²SCAN+rVV10's value. RPBE, without dispersion, has the same sign as r²SCAN+rVV10.", "zero_point_term_to_add_eV": {"r²SCAN+rVV10": 0.07}}, {"quantity": "reverse barrier", "definition": "The energy of the saddle less that of the path's end.", "eV": {"r²SCAN+rVV10": 0.33, "HSE06-D3(BJ)": 0.33, "rev-vdW-DF2": 0.31, "RPBE": 0.38, "ωB97M-V": 0.35}, "agreement": "The slab's 4 methods with dispersion span 0.04 eV, or 12% of r²SCAN+rVV10's value.", "zero_point_term_to_add_eV": {"r²SCAN+rVV10": 0.01}}, {"quantity": "largest rise", "definition": "Each method's own largest rise from one state to a later one, between the reactants and the products, among the states that it calculated. In r²SCAN+rVV10 it's from the adsorbed complex to the saddle.", "eV": {"r²SCAN+rVV10": 1.25, "HSE06-D3(BJ)": 1.29, "rev-vdW-DF2": 1.28, "RPBE": 1.98, "ωB97M-V": 1.28}, "agreement": "The slab's 4 methods with dispersion span 0.04 eV, or 3% of r²SCAN+rVV10's value.", "zero_point_term_to_add_eV": {"r²SCAN+rVV10": 0.04}}, {"quantity": "adsorption energy", "definition": "The energy of the adsorbed complex less that of the reactants apart. It's negative where the gas binds, before it reacts. Only places near the reacting sites were searched.", "eV": {"r²SCAN+rVV10": -0.4, "HSE06-D3(BJ)": -0.46, "rev-vdW-DF2": -0.32, "RPBE": 0.28, "ωB97M-V": -0.43}, "agreement": "The slab's 4 methods with dispersion agree on the sign, and span 0.14 eV, or 35% of r²SCAN+rVV10's value. RPBE, without dispersion, has the opposite sign to r²SCAN+rVV10.", "zero_point_term_to_add_eV": {"r²SCAN+rVV10": 0.04}}, {"quantity": "reaction energy", "definition": "The energy of the products apart less that of the reactants apart. It's negative where the step releases energy. The surface after was relaxed from this path's end, and may not be in its lowest form.", "eV": {"r²SCAN+rVV10": 0.72, "HSE06-D3(BJ)": 0.63, "rev-vdW-DF2": 0.73, "RPBE": 0.86, "ωB97M-V": 0.68}, "agreement": "The slab's 4 methods with dispersion agree on the sign, and span 0.10 eV, or 14% of r²SCAN+rVV10's value. RPBE, without dispersion, has the same sign as r²SCAN+rVV10.", "zero_point_term_to_add_eV": {"r²SCAN+rVV10": -0.01}}, {"quantity": "reaction energy before anything leaves", "definition": "The energy of the path's end less that of the reactants apart.", "eV": {"r²SCAN+rVV10": 0.52, "HSE06-D3(BJ)": 0.5, "rev-vdW-DF2": 0.65, "RPBE": 1.61, "ωB97M-V": 0.5}, "agreement": "The slab's 4 methods with dispersion agree on the sign, and span 0.15 eV, or 29% of r²SCAN+rVV10's value. RPBE, without dispersion, has the same sign as r²SCAN+rVV10.", "zero_point_term_to_add_eV": {"r²SCAN+rVV10": 0.07}}, {"quantity": "desorption energy of what leaves", "definition": "The energy of the products apart less that of the path's end. It includes the surface's relaxation afterwards, and no barrier to it was searched for.", "eV": {"r²SCAN+rVV10": 0.2, "HSE06-D3(BJ)": 0.13, "rev-vdW-DF2": 0.07, "RPBE": -0.75, "ωB97M-V": 0.19}, "agreement": "The slab's 4 methods with dispersion agree on the sign, and span 0.13 eV, or 65% of r²SCAN+rVV10's value. RPBE, without dispersion, has the opposite sign to r²SCAN+rVV10.", "zero_point_term_to_add_eV": {"r²SCAN+rVV10": -0.08}}], "rate_constants": {"about": "log₁₀ of rates in s⁻¹ over one saddle at one site, by harmonic transition-state theory. Each takes its method's energies, and r²SCAN+rVV10's quantum vibrations of the atoms that the zero-point terms cover, with those under 50 cm⁻¹ raised to that. The spread is that of the methods with dispersion. It isn't the whole error, since tunnelling, other paths, anharmonic motion and the other atoms' entropy are left out. None is given where a barrier is too low for the theory, or from a molecule that the method binds by under 3kT. They haven't been checked against measurements, and aren't rates of growth or etching.", "tables": [{"of": "From the gas over the saddle. It's for a free site and an ideal gas at 1 Torr, and holds while adsorbed molecules mostly desorb again. None is given where they would mostly fill the site.", "rates": [{"celsius": 150, "log10_per_second": {"r²SCAN+rVV10": -11.8, "HSE06-D3(BJ)": -11.6, "rev-vdW-DF2": -13.2, "RPBE": -25.3, "ωB97M-V": -11.8}, "spread_in_decades": 1.6}, {"celsius": 250, "log10_per_second": {"r²SCAN+rVV10": -9.7, "HSE06-D3(BJ)": -9.5, "rev-vdW-DF2": -10.8, "RPBE": -20.6, "ωB97M-V": -9.7}, "spread_in_decades": 1.3}, {"celsius": 350, "log10_per_second": {"r²SCAN+rVV10": -8.2, "HSE06-D3(BJ)": -8.0, "rev-vdW-DF2": -9.2, "RPBE": -17.4, "ωB97M-V": -8.2}, "spread_in_decades": 1.2}]}, {"of": "From the adsorbed complex over the saddle. The molecule can desorb instead, so this doesn't rank gases by how readily they react.", "rates": [{"celsius": 150, "log10_per_second": {"r²SCAN+rVV10": -4.9, "HSE06-D3(BJ)": -5.3, "rev-vdW-DF2": -5.2, "RPBE": null, "ωB97M-V": -5.2}, "spread_in_decades": 0.4}, {"celsius": 250, "log10_per_second": {"r²SCAN+rVV10": -2.0, "HSE06-D3(BJ)": -2.4, "rev-vdW-DF2": -2.3, "RPBE": null, "ωB97M-V": -2.3}, "spread_in_decades": 0.4}, {"celsius": 350, "log10_per_second": {"r²SCAN+rVV10": 0.0, "HSE06-D3(BJ)": -0.4, "rev-vdW-DF2": -0.3, "RPBE": null, "ωB97M-V": -0.3}, "spread_in_decades": 0.4}]}, {"of": "Backwards from the path's end over the saddle. The molecule can desorb instead, so this doesn't rank gases by how readily they react.", "rates": [{"celsius": 150, "log10_per_second": {"r²SCAN+rVV10": 7.9, "HSE06-D3(BJ)": null, "rev-vdW-DF2": null, "RPBE": null, "ωB97M-V": null}}]}]}, "states": {"about": "All of these are r²SCAN+rVV10's, unless a key names another method. An atom's number is its place in the cell, and a bonded neighbour is any atom within about 1.3 times the sum of the covalent radii, which at a saddle can be a mere contact. Energies count from the surface before the step, with any arriving gas far away. An imaginary wavenumber is from DFT's curvature along a direction that the optimiser's model gave, so its size is a lower limit. Stiff vibrations are the harmonic ones above 1300 cm⁻¹, of the atoms around the reacting bonds alone. A slab's gap and edges are those of the whole thin slab at its k-points, surface states and underside included, so they aren't the material's own. Where a molecule has no bound empty level, its LUMO is a state of its box. The dipole is the whole cell's, and is positive where its positive end is on top.", "in_order": [{"state": "the surface before the step", "is": "a minimum", "lengths_Å": {"F131–Zr112": 1.89}, "bonded_neighbours_Å": {"Zr112": "F131 1.89, F102 2.20, F118 2.23, F121 2.33, F117 2.41, O109 2.03, O88 2.17, O86 2.19", "F131": "Zr112 1.89"}, "bader_charges_e": {"Zr112": 2.78, "F131": -0.65}, "gap_eV": {"r²SCAN+rVV10": 4.72, "HSE06-D3(BJ)": 5.87}, "band_edges_from_the_vacuum_eV": {"r²SCAN+rVV10": {"highest_filled": -9.63, "lowest_empty": -4.91}, "HSE06-D3(BJ)": {"highest_filled": -10.51, "lowest_empty": -4.64}}, "dipole_e_Å": 0.02}, {"state": "the arriving gas", "is": "a molecule of BC₃H₉", "lengths_Å": {"B133–C142": 1.57}, "bonded_neighbours_Å": {"B133": "C142 1.57, C134 1.57, C138 1.57", "C142": "H143 1.09, H145 1.09, H144 1.10, B133 1.57"}, "bader_charges_e": {"B133": 2.08, "C142": -0.67}, "homo_lumo_gap_eV": {"r²SCAN+rVV10": 6.66, "HSE06-D3(BJ)": 7.56}}, {"state": "the adsorbed complex", "is": "a minimum off the path, the lowest that was found with the gas whole, which may lie at another site", "energy_eV": -0.4, "lengths_Å": {"B133–C142": 1.57, "B133–F124": 3.07, "H139–F128": 2.59}, "bonded_neighbours_Å": {"F124": "Zr103 2.02, Zr106 2.35", "F128": "Zr107 1.90", "B133": "C134 1.56, C142 1.57, C138 1.57", "H139": "C138 1.09", "C142": "H144 1.09, H143 1.09, H145 1.10, B133 1.57"}, "bader_charges_e": {"F124": -0.72, "F128": -0.67, "B133": 2.07, "H139": -0.03, "C142": -0.68, "sum over the atoms from the gas": 0.03}, "gap_eV": {"r²SCAN+rVV10": 2.69, "HSE06-D3(BJ)": 3.65}, "dipole_e_Å": 0.11}, {"state": "the path's start", "is": "a minimum", "energy_eV": -0.36, "lengths_Å": {"C142–Zr112": 3.91, "B133–F131": 2.69, "B133–C142": 1.57, "F131–Zr112": 1.89}}, {"state": "the saddle", "is": "a saddle", "energy_eV": 0.85, "lengths_Å": {"C142–Zr112": 2.39, "B133–F131": 1.46, "B133–C142": 2.18, "F131–Zr112": 2.14}, "angles_deg": {"B133–C142–Zr112": 83, "F131–Zr112–C142": 72, "C142–B133–F131": 91, "Zr112–F131–B133": 113}, "imaginary_wavenumber_per_cm": 223, "bonded_neighbours_Å": {"Zr112": "O109 2.05, O86 2.30, O88 2.34, F131 2.14, F118 2.17, F121 2.27, F102 2.32, F117 2.41, C142 2.39", "F131": "B133 1.46, Zr112 2.14", "B133": "F131 1.46, C138 1.56, C134 1.56", "C142": "H145 1.09, H143 1.09, H144 1.10, Zr112 2.39"}, "bader_charges_e": {"Zr112": 2.68, "F131": -0.82, "B133": 2.12, "C142": -0.47}, "gap_eV": {"r²SCAN+rVV10": 3.14, "HSE06-D3(BJ)": 4.02}, "dipole_e_Å": 0.44, "other_bonds_since_the_reactants": "Zr108–F126 parted"}, {"state": "the path's end", "is": "a minimum", "energy_eV": 0.52, "lengths_Å": {"C142–Zr112": 2.27, "B133–F131": 1.41, "B133–C142": 3.46, "F131–Zr112": 2.28}, "bonded_neighbours_Å": {"Zr112": "O109 2.06, O86 2.35, O88 2.38, F118 2.17, F121 2.27, F131 2.28, F102 2.35, F117 2.36, C142 2.27", "F131": "B133 1.41, Zr112 2.28", "B133": "F131 1.41, C138 1.54, C134 1.55", "C142": "H144 1.09, H143 1.09, H145 1.09, Zr112 2.27"}, "bader_charges_e": {"Zr112": 2.6, "F131": -0.84, "B133": 2.2, "C142": -0.36}, "gap_eV": {"r²SCAN+rVV10": 2.66, "HSE06-D3(BJ)": 3.55}, "dipole_e_Å": 0.53, "other_bonds_since_the_reactants": "Zr108–F126 parted"}, {"state": "the surface after the step", "is": "a minimum", "lengths_Å": {"C142–Zr112": 2.2}, "stiff_vibrations_per_cm": [1412, 1416, 2996, 3086, 3130], "bonded_neighbours_Å": {"Zr112": "O109 2.03, O88 2.19, O86 2.23, F102 2.20, F118 2.24, F121 2.35, F117 2.37, C142 2.20", "C142": "H145 1.09, H144 1.09, H143 1.10, Zr112 2.20"}, "bader_charges_e": {"Zr112": 2.61, "C142": -0.47}, "gap_eV": {"r²SCAN+rVV10": 2.61, "HSE06-D3(BJ)": 3.54}, "band_edges_from_the_vacuum_eV": {"r²SCAN+rVV10": {"highest_filled": -7.33, "lowest_empty": -4.72}, "HSE06-D3(BJ)": {"highest_filled": -7.98, "lowest_empty": -4.44}}, "dipole_e_Å": 0.16}, {"state": "the leaving gas", "is": "a molecule of BC₂H₆F", "lengths_Å": {"B133–F131": 1.34}, "bonded_neighbours_Å": {"F131": "B133 1.34", "B133": "F131 1.34, C138 1.56, C134 1.56"}, "bader_charges_e": {"F131": -0.85, "B133": 2.21}, "homo_lumo_gap_eV": {"r²SCAN+rVV10": 6.97, "HSE06-D3(BJ)": 7.8}}]}, "structures": {"about": "Positions in Å of the reacting groups and the atoms that hold them, with the vacuum along +z. The minima and saddles are r²SCAN+rVV10's. The slab is periodic in its plane, so two bonded atoms may be printed a cell apart.", "the path's start": "Zr112 -1.41 3.38 15.09; F131 -1.05 3.95 16.86; B133 -1.02 2.46 19.10; C134 -1.73 3.63 19.86; H135 -2.64 3.97 19.37; H136 -2.04 3.24 20.84; H137 -1.09 4.49 20.07; C138 0.54 2.32 19.14; H139 0.95 2.53 20.14; H140 0.94 1.37 18.79; H141 0.95 3.11 18.50; C142 -1.89 1.35 18.40; H143 -1.36 0.85 17.59; H144 -2.06 0.57 19.16; H145 -2.88 1.67 18.08", "the saddle": "Zr112 -1.41 3.36 15.33; F131 -0.72 4.58 16.95; B133 -0.97 3.99 18.26; C134 -2.28 4.56 18.91; H135 -3.14 4.59 18.24; H136 -2.56 4.02 19.81; H137 -2.08 5.60 19.22; C138 0.37 3.69 19.01; H139 0.21 3.18 19.96; H140 1.07 3.11 18.40; H141 0.85 4.65 19.23; C142 -1.67 2.13 17.37; H143 -1.07 1.24 17.13; H144 -1.36 2.28 18.41; H145 -2.72 1.88 17.44", "the path's end": "Zr112 -1.42 3.36 15.36; F131 -0.67 4.61 17.11; B133 -0.84 5.51 18.18; C134 -2.29 5.90 18.54; H135 -3.07 5.46 17.92; H136 -2.50 5.63 19.58; H137 -2.40 6.99 18.50; C138 0.44 5.79 19.00; H139 0.34 6.67 19.63; H140 0.61 4.94 19.67; H141 1.33 5.88 18.38; C142 -1.68 2.26 17.34; H143 -2.13 1.27 17.28; H144 -0.71 2.17 17.83; H145 -2.34 2.87 17.95"}, "run_times": ["search for a molecule's low forms with the learned potential OrbMol-v2, 2 runs (10 to 13 atoms): 18 to 21 s each on 8 vCPUs (AMD EPYC).", "search for the step's paths with the learned potential PET-MAD and D3(BJ) (145 atoms): 6,561 s on 16 vCPUs (AMD EPYC).", "r²SCAN+rVV10 relaxation, with the learned potential PET-MAD choosing the steps, 10 runs (132 to 145 atoms): 41 to 490 s each on 16 vCPUs (AMD EPYC, Intel Xeon).", "r²SCAN+rVV10 single point, with a search for lower electronic states, 13 runs (132 to 145 atoms): 85 to 467 s each on 16 vCPUs (AMD EPYC, Intel Xeon, Intel Xeon 6975P-C, Intel Xeon Platinum 8375C).", "r²SCAN+rVV10 relaxation of a molecule in the DFT code, with the learned potential PET-MAD choosing the steps, 3 runs (10 to 13 atoms): 69 to 85 s each on 8 vCPUs (AMD EPYC, Intel Xeon).", "r²SCAN+rVV10 single point of a molecule in the DFT code, with a search for lower electronic states, 5 runs (10 to 13 atoms): 42 to 183 s each on 8 vCPUs (AMD EPYC, Intel Xeon).", "r²SCAN+rVV10 search for saddles and their ends in the DFT code, with the learned potential PET-MAD choosing the steps (145 atoms): 1,487 s on 16 vCPUs (Intel Xeon).", "rev-vdW-DF2 single point of a molecule in the DFT code, with a search for lower electronic states, 4 runs (10 to 13 atoms): 19 to 44 s each on 8 vCPUs (AMD EPYC).", "RPBE single point of a molecule in the DFT code, with a search for lower electronic states, 4 runs (10 to 13 atoms): 9 to 26 s each on 8 vCPUs (AMD EPYC).", "HSE06-D3(BJ) single point of a molecule in the DFT code, with a search for lower electronic states, 4 runs (10 to 13 atoms): 22 to 54 s each on 8 vCPUs (AMD EPYC).", "ωB97M-V single point of a molecule in the DFT code, with a search for lower electronic states, 2 runs (10 to 13 atoms): 58 to 81 s each on 8 vCPUs (AMD EPYC).", "rev-vdW-DF2 single point, with a search for lower electronic states, 3 runs (132 to 135 atoms): 43 to 62 s each on 16 vCPUs (AMD EPYC).", "RPBE single point, with a search for lower electronic states, 3 runs (132 to 135 atoms): 34 to 52 s each on 16 vCPUs (AMD EPYC).", "HSE06-D3(BJ) single point, with a search for lower electronic states, 3 runs (132 to 135 atoms): 19 to 31 s each on one H200.", "ωB97M-V single point, with a search for lower electronic states, 3 runs (132 to 135 atoms): 42 to 62 s each on one H200.", "rev-vdW-DF2 single points on 4 structures in the DFT code, with a search for lower electronic states (145 atoms): 412 s on 16 vCPUs (Intel Xeon).", "RPBE single points on 4 structures in the DFT code, with a search for lower electronic states (145 atoms): 491 s on 16 vCPUs (Intel Xeon).", "HSE06-D3(BJ) single points on 4 structures in the DFT code, with a search for lower electronic states (145 atoms): 136 s on one H100.", "ωB97M-V single points on 4 structures in the DFT code, with a search for lower electronic states (145 atoms): 280 s on one H100.", "r²SCAN+rVV10 force constants by finite differences in the DFT code, 5 runs (132 to 145 atoms): 98 to 2,585 s each on 16 vCPUs (AMD EPYC, Intel Xeon, Intel Xeon Platinum 8375C).", "r²SCAN+rVV10 force constants by finite differences in the DFT code, 2 runs (10 to 13 atoms): 194 to 238 s each on 8 vCPUs (AMD EPYC).", "search for bound states with the learned potential PET-MAD and D3(BJ) (145 atoms): 494 s on 16 vCPUs (AMD EPYC).", "search for low forms with the learned potential PET-MAD and D3(BJ) (135 atoms): 1,459 s on 16 vCPUs (AMD EPYC).", "r²SCAN+rVV10 relaxation of a molecule in the DFT code, with the learned potential OrbMol-v2 choosing the steps, 2 runs (10 to 13 atoms): 19 to 30 s each on 16 vCPUs (AMD EPYC).", "a run of the DFT code that needed more memory, 2 runs (10 to 13 atoms): 47 to 98 s each on 8 vCPUs (AMD EPYC).", "ωB97M-V single point of a molecule in the DFT code, with a search for lower electronic states, 2 runs (10 to 13 atoms): 16 to 26 s each on one H200."]}